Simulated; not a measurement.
{"material": "Nb₃Ga on BeTe(110)", "family": "metallic compounds on III–V and II–VI semiconductors", "design": {"semiconductor": "BeTe", "face": "(110)", "contact": "Nb3Ga"}, "name": "Nb₃Ga on BeTe(110)", "semiconductor": "BeTe", "semiconductor_face": "(110)", "contact": "Nb3Ga", "contact_structure": "relaxed from COD 1522559", "contact_space_group": "Pm-3n", "spin": "none, so any magnetic order is left out", "terminating_element": null, "segregated_element": null, "method": "Periodic cells of alternating semiconductor and contact, each with two interfaces and its own orientation of the contact, which takes the strain. The learned potential PET-MAD chose each cell's endings and arrangement. Our DFT code then relaxed all but the semiconductor's middle in r²SCAN (PAW, 480 eV). A barrier joins r²SCAN's Fermi level to the bulk's HSE06 band edges through the electrostatic potential in that middle, with spin–orbit coupling in the valence edge. It and the interface energy are means of the cell's two interfaces. The interface energy is against the bulk semiconductor and the strained contact, whose strain energy is the learned potential's, at the chemical potentials given, which are in the middle of any range that is left free, and against the pure element for any added atoms. That with no reservoir has each cell at the potentials that favour it least, of those that the two crystals allow. A relaxation has settled once its forces are under 0.12 eV/Å and the next step promises under 0.03 eV, or once they are under 0.35 eV/Å and two steps have gained under 0.03 eV.", "check_against_measurements": {"summary": "This method failed its comparison with measurements on such contacts. Against 47 published barriers of cleanly laid contacts on III–V crystals, nearly all pure metals and two on an antimony-covered face, it was 0.30 eV off (root mean square), and 0.19 eV too low on average. The difference between two contacts on one crystal was 0.22 eV off, which is worse than the 0.17 eV of predicting none, though the difference between two semiconductors under one metal did beat that. These compounds, the ordered alloys and interface energies are unchecked. So these values are this method's, and aren't known to be a real contact's.", "properties": {}}, "notes": ["with one cell, the barrier is that of the arrangement found, and another search could give a different one", "every interface is clean and at 0 K; the search lets the outer 3 to 4 Å of each crystal mix, which for a reactive metal can take up most or all of the contact, as that may be only 11 Å thick", "the search is short and can miss the lowest arrangement, and the barriers have no image lowering or band bending", "the k-mesh is shifted to leave out the zone's centre, so states at a band's very edge aren't sampled; a negative barrier means that the Fermi level lies in the band, and its size is rough", "VASP supplied the band edges' small steps from the k-mesh to the true extrema, and the spin–orbit shift", "the comparison with measurements above has no II–VI crystal; in a separate one, electron barriers on ZnS, ZnTe and CdTe were nearly 0.4 eV too low"], "caution": "Some of these results are doubtful; see the notes after them.", "electron_barrier_eV": 1.84, "hole_barrier_eV": 0.57, "hse06_band_gap_eV": 2.41, "interface_energy_J_per_m2": 0.69, "interface_energy_with_no_reservoir_J_per_m2": 1.22, "values_are": "means over the cells", "cells_without_a_result": 0, "barrier_standard_error_eV": 0.14, "barrier_standard_error_is": "from the 0.14 eV by which such a contact's cells usually scatter", "chemical_potentials_against_the_elements_eV": {"Be": -0.47, "Te": -0.47, "Nb": -0.16, "Ga": -0.47}, "cells": [{"contact_face": "(110)", "contact_strains_percent": [-5.0, -5.0], "area_angstrom2": 68.0, "formula": "Be34Ga12Nb44Te41", "electron_barrier_eV": 1.84, "hole_barrier_eV": 0.57, "interface_energy_J_per_m2": 0.69, "rough_electron_barriers_at_the_semiconductors_upper_and_lower_faces_from_the_field_in_its_middle_eV": [1.94, 1.74], "k_mesh": [4, 4, 1], "largest_force_eV_per_angstrom": 0.111, "relaxation_settled": true, "thickest_mixed_layer_angstrom": 0.3, "contact_atoms": 56, "contact_atoms_over_3.6_angstrom_from_the_semiconductors": 33, "structure_from_the_learned_potential": {"lattice_angstrom": [[4.002, 5.66, 0.0], [-8.005, 5.66, 0.0], [1.792, 2.611, 40.811]], "species": ["Nb", "Nb", "Nb", "Nb", "Ga", "Ga", "Ga", "Ga", "Nb", "Nb", "Nb", "Nb", "Nb", "Nb", "Nb", "Te", "Nb", "Te", "Te", "Te", "Te", "Te", "Te", "Be", "Be", "Be", "Be", "Be", "Be", "Te", "Te", "Te", "Te", "Te", "Te", "Be", "Be", "Be", "Te", "Te", "Te", "Be", "Be", "Be", "Te", "Te", "Te", "Be", "Be", "Be", "Te", "Te", "Te", "Be", "Be", "Be", "Te", "Te", "Te", "Be", "Be", "Be", "Te", "Te", "Te", "Be", "Be", "Be", "Te", "Te", "Te", "Be", "Be", "Be", "Te", "Te", "Te", "Be", "Be", "Be", "Be", "Be", "Be", "Te", "Te", "Te", "Te", "Te", "Te", "Te", "Be", "Nb", "Nb", "Nb", "Nb", "Nb", "Nb", "Nb", "Nb", "Nb", "Nb", "Nb", "Nb", "Ga", "Ga", "Ga", "Ga", "Nb", "Nb", "Nb", "Nb", "Nb", "Nb", "Nb", "Nb", "Nb", "Nb", "Nb", "Nb", "Ga", "Ga", "Ga", "Ga", "Nb", "Nb", "Nb", "Nb", "Nb", "Nb", "Nb", "Nb"], "cartesian_positions_angstrom": [[-1.934, 4.915, -16.72], [-0.967, 2.038, -16.64], [-4.901, 4.846, -16.591], [-5.905, 7.748, -16.549], [-3.414, 7.043, -15.79], [0.552, 4.187, -15.786], [-3.458, 2.653, -15.796], [-7.42, 5.581, -15.752], [-0.865, 6.344, -14.63], [2.078, 6.184, -14.567], [-4.934, 9.073, -14.494], [-1.769, 9.184, -14.462], [-5.48, 6.229, -13.95], [0.331, 2.167, -13.946], [-2.067, 3.907, -13.928], [-3.061, 7.286, -13.006], [0.809, 7.563, -12.688], [-3.907, 10.966, -12.578], [0.27, 4.701, -12.432], [-4.302, 4.284, -12.017], [-5.962, 7.222, -10.076], [1.996, 7.147, -10.02], [-2.005, 7.016, -9.944], [-7.934, 5.854, -9.942], [0.025, 5.737, -9.896], [-4.076, 5.736, -9.824], [-5.975, 8.487, -8.015], [-2.021, 8.479, -7.99], [-2.015, 2.863, -7.987], [-3.991, 9.935, -8.06], [0.017, 4.22, -8.012], [-4.031, 4.215, -7.97], [-2.001, 7.075, -6.004], [-6.004, 7.075, -6.004], [-2.001, 1.415, -6.004], [-4.002, 5.66, -6.004], [-8.005, 5.66, -6.004], [0.0, 5.66, -6.004], [-4.002, 4.245, -4.002], [-4.002, 9.905, -4.002], [0.0, 4.245, -4.002], [-2.001, 8.49, -4.002], [-6.004, 8.49, -4.002], [-2.001, 2.83, -4.002], [-2.001, 7.075, -2.001], [-6.004, 7.075, -2.001], [-2.001, 1.415, -2.001], [-4.002, 5.66, -2.001], [-8.005, 5.66, -2.001], [0.0, 5.66, -2.001], [-4.002, 4.245, 0.0], [-4.002, 9.905, 0.0], [0.0, 4.245, 0.0], [-2.001, 8.49, 0.0], [-6.004, 8.49, 0.0], [-2.001, 2.83, 0.0], [-2.001, 7.075, 2.001], [-6.004, 7.075, 2.001], [-2.001, 1.415, 2.001], [-4.002, 5.66, 2.001], [-8.005, 5.66, 2.001], [0.0, 5.66, 2.001], [-4.002, 4.245, 4.002], [-4.002, 9.905, 4.002], [0.0, 4.245, 4.002], [-2.001, 8.49, 4.002], [-6.004, 8.49, 4.002], [-2.001, 2.83, 4.002], [-2.001, 7.075, 6.004], [-6.004, 7.075, 6.004], [-2.001, 1.415, 6.004], [-4.002, 5.66, 6.004], [-8.005, 5.66, 6.004], [0.0, 5.66, 6.004], [-4.001, 4.227, 7.994], [0.005, 4.221, 7.998], [-4.011, 9.914, 8.023], [-2.024, 8.492, 8.031], [-1.998, 2.808, 8.046], [-5.988, 8.46, 8.055], [0.01, 6.046, 9.512], [-4.021, 6.054, 9.51], [-0.006, 0.14, 9.902], [-2.002, 7.162, 10.1], [1.999, 7.178, 10.119], [-6.008, 7.162, 10.131], [-4.073, 10.187, 12.226], [0.252, 3.835, 13.548], [0.345, 8.186, 13.558], [-3.728, 6.634, 13.605], [-7.506, 5.568, 14.186], [2.068, 6.05, 14.432], [-2.212, 9.099, 14.466], [-5.191, 8.857, 14.54], [-1.206, 5.975, 14.641], [-1.675, 3.196, 15.638], [-3.674, 4.608, 15.66], [0.376, 1.855, 15.734], [-5.637, 6.098, 15.762], [0.88, 4.734, 16.39], [-3.087, 7.532, 16.422], [-4.169, 10.28, 16.465], [-0.168, 7.456, 16.446], [-1.652, 5.351, 17.469], [2.362, 6.772, 17.503], [-1.654, 9.609, 17.515], [-5.629, 8.22, 17.528], [-4.125, 6.092, 18.453], [-0.131, 3.27, 18.444], [-3.164, 3.213, 18.437], [-7.159, 6.063, 18.482], [-1.642, 7.487, 19.37], [2.363, 4.666, 19.392], [0.358, 6.067, 19.36], [-3.637, 8.909, 19.403], [-5.147, 4.657, 20.336], [-1.144, 1.82, 20.325], [-2.129, 4.676, 20.333], [-6.128, 7.508, 20.341], [0.356, 8.196, 21.291], [-3.636, 11.035, 21.331], [-3.643, 6.793, 21.316], [0.372, 3.942, 21.307], [-2.152, 8.916, 22.306], [1.861, 6.067, 22.292], [-1.144, 6.056, 22.267], [-5.14, 8.917, 22.348], [-3.641, 4.663, 23.235], [0.382, 1.833, 23.245], [-1.651, 3.215, 23.188], [-5.624, 6.098, 23.241]]}, "structure_relaxed_in_r2scan": {"lattice_angstrom": [[4.002, 5.66, 0.0], [-8.005, 5.66, 0.0], [1.776, 2.58, 40.846]], "species": ["Nb", "Nb", "Nb", "Nb", "Ga", "Ga", "Ga", "Ga", "Nb", "Nb", "Nb", "Nb", "Nb", "Nb", "Nb", "Te", "Nb", "Te", "Te", "Te", "Te", "Te", "Te", "Be", "Be", "Be", "Be", "Be", "Be", "Te", "Te", "Te", "Te", "Te", "Te", "Be", "Be", "Be", "Te", "Te", "Te", "Be", "Be", "Be", "Te", "Te", "Te", "Be", "Be", "Be", "Te", "Te", "Te", "Be", "Be", "Be", "Te", "Te", "Te", "Be", "Be", "Be", "Te", "Te", "Te", "Be", "Be", "Be", "Te", "Te", "Te", "Be", "Be", "Be", "Te", "Te", "Te", "Be", "Be", "Be", "Be", "Be", "Be", "Te", "Te", "Te", "Te", "Te", "Te", "Te", "Be", "Nb", "Nb", "Nb", "Nb", "Nb", "Nb", "Nb", "Nb", "Nb", "Nb", "Nb", "Nb", "Ga", "Ga", "Ga", "Ga", "Nb", "Nb", "Nb", "Nb", "Nb", "Nb", "Nb", "Nb", "Nb", "Nb", "Nb", "Nb", "Ga", "Ga", "Ga", "Ga", "Nb", "Nb", "Nb", "Nb", "Nb", "Nb", "Nb", "Nb"], "cartesian_positions_angstrom": [[-1.914, 4.912, -16.761], [-0.946, 2.054, -16.661], [-4.899, 4.867, -16.631], [-5.9, 7.757, -16.643], [-3.402, 7.062, -15.813], [0.575, 4.217, -15.801], [-3.426, 2.685, -15.804], [-7.388, 5.606, -15.761], [-0.896, 6.368, -14.672], [2.058, 6.206, -14.549], [-4.902, 9.03, -14.529], [-1.74, 9.174, -14.437], [-5.434, 6.236, -13.95], [0.369, 2.24, -13.993], [-2.143, 3.992, -13.903], [-3.048, 7.265, -12.976], [0.866, 7.624, -12.705], [-3.898, 11.003, -12.64], [0.233, 4.713, -12.39], [-4.369, 4.278, -11.971], [-5.972, 7.216, -10.057], [1.976, 7.134, -10.02], [-2.005, 6.981, -9.895], [-7.948, 5.857, -9.945], [0.016, 5.687, -9.917], [-4.084, 5.741, -9.799], [-5.983, 8.481, -8.004], [-2.029, 8.48, -7.98], [-2.017, 2.854, -7.989], [-3.998, 9.932, -8.064], [0.014, 4.212, -8.002], [-4.036, 4.208, -7.962], [-2.001, 7.075, -6.004], [-6.004, 7.075, -6.004], [-2.001, 1.415, -6.004], [-4.002, 5.66, -6.004], [-8.005, 5.66, -6.004], [0.0, 5.66, -6.004], [-4.002, 4.245, -4.002], [-4.002, 9.905, -4.002], [0.0, 4.245, -4.002], [-2.001, 8.49, -4.002], [-6.004, 8.49, -4.002], [-2.001, 2.83, -4.002], [-2.001, 7.075, -2.001], [-6.004, 7.075, -2.001], [-2.001, 1.415, -2.001], [-4.002, 5.66, -2.001], [-8.005, 5.66, -2.001], [0.0, 5.66, -2.001], [-4.002, 4.245, 0.0], [-4.002, 9.905, 0.0], [0.0, 4.245, 0.0], [-2.001, 8.49, 0.0], [-6.004, 8.49, 0.0], [-2.001, 2.83, 0.0], [-2.001, 7.075, 2.001], [-6.004, 7.075, 2.001], [-2.001, 1.415, 2.001], [-4.002, 5.66, 2.001], [-8.005, 5.66, 2.001], [0.0, 5.66, 2.001], [-4.002, 4.245, 4.002], [-4.002, 9.905, 4.002], [0.0, 4.245, 4.002], [-2.001, 8.49, 4.002], [-6.004, 8.49, 4.002], [-2.001, 2.83, 4.002], [-2.001, 7.075, 6.004], [-6.004, 7.075, 6.004], [-2.001, 1.415, 6.004], [-4.002, 5.66, 6.004], [-8.005, 5.66, 6.004], [0.0, 5.66, 6.004], [-3.998, 4.222, 7.987], [0.017, 4.211, 7.985], [-3.997, 9.913, 8.022], [-2.015, 8.489, 8.023], [-1.992, 2.809, 8.029], [-5.972, 8.46, 8.044], [0.025, 6.03, 9.5], [-4.003, 6.041, 9.509], [0.022, 0.164, 9.876], [-1.982, 7.149, 10.086], [2.014, 7.166, 10.09], [-5.986, 7.169, 10.116], [-4.033, 10.241, 12.246], [0.27, 3.857, 13.541], [0.314, 8.151, 13.516], [-3.746, 6.64, 13.606], [-7.544, 5.521, 14.276], [2.063, 6.108, 14.448], [-2.184, 9.102, 14.441], [-5.146, 8.915, 14.499], [-1.234, 5.962, 14.613], [-1.686, 3.144, 15.613], [-3.725, 4.57, 15.645], [0.419, 1.913, 15.754], [-5.616, 6.146, 15.797], [0.843, 4.72, 16.394], [-3.088, 7.507, 16.411], [-4.175, 10.286, 16.474], [-0.158, 7.458, 16.435], [-1.673, 5.329, 17.455], [2.358, 6.766, 17.507], [-1.669, 9.603, 17.53], [-5.618, 8.243, 17.563], [-4.133, 6.084, 18.47], [-0.132, 3.264, 18.486], [-3.18, 3.198, 18.514], [-7.153, 6.075, 18.532], [-1.654, 7.474, 19.353], [2.358, 4.678, 19.385], [0.331, 6.04, 19.351], [-3.643, 8.893, 19.403], [-5.173, 4.651, 20.361], [-1.152, 1.802, 20.344], [-2.138, 4.663, 20.297], [-6.128, 7.512, 20.337], [0.335, 8.186, 21.303], [-3.642, 11.035, 21.35], [-3.648, 6.772, 21.325], [0.357, 3.937, 21.33], [-2.161, 8.895, 22.324], [1.846, 6.079, 22.308], [-1.166, 6.025, 22.302], [-5.158, 8.877, 22.367], [-3.653, 4.659, 23.267], [0.399, 1.859, 23.319], [-1.685, 3.188, 23.206], [-5.639, 6.077, 23.251]]}}], "notes_on_the_results": {"notes": ["in cell 1 the two interfaces together are rich in the semiconductor's anions, as the search could choose among a face's endings and add atoms; a real contact with fewer to draw on could have another barrier", "the search could add or remove atoms at the chemical potentials given, as if from a reservoir, and the interface energy includes what that gained; had the two crystals been their only source, with pure elements left over, the same cells would give 1.22 J/m², or less if those elements reacted in turn"]}, "run_times": ["structure search with the learned potential PET-MAD (131 atoms): 689 s on 16 vCPUs (AMD EPYC).", "r²SCAN relaxation in our DFT code (131 atoms): 174 s on 16 vCPUs (AMD EPYC).", "r²SCAN single point in our DFT code (131 atoms): 732 s on 16 vCPUs (AMD EPYC)."]}